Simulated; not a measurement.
{"formula": "YCu2", "space_group": "Imma", "property": "relaxed structure and ground state", "method": {"name": "MS2", "program": "VASP 6.6.1", "in_general": "The crystal is relaxed with density functional theory in VASP, a plane-wave PAW code, using MS2, a meta-GGA functional, with spin. DFT starts from a learned potential's guess (PET-MAD or PET-OMat) where that lies near the starting structure, and from the starting structure too where the guess goes far. A few collinear magnetic orders are tried wherever a moment survives, and the relaxation keeps the starting symmetry unless such an order lowers it. All this is at 0 K, for perfectly ordered crystals, without zero-point energy, spin–orbit coupling, a Hubbard U or long-range dispersion forces. VASP gives the energies, forces and stresses, and our own optimiser moves the atoms and the cell, with the stress corrected for the finite cutoff. In our tests, runs on one structure settled in states up to 0.17 eV per atom apart, and volumes were up to 8% too small."}, "values": {"volume_Å3_per_atom": 17.43, "density_g_per_cm3": 6.86, "formation_energy_eV_per_atom": -0.237, "band_gap_eV": 0.0, "magnetic_order": "none"}, "structure": {"cell": {"a": 4.252, "b": 6.814, "c": 7.22}, "sites": [["Y", "4e", 0, 0.25, 0.0455], ["Cu", "8h", 0, 0.0554, 0.6648]], "relaxed_in": "MS2", "starting_structure": "a measured one from the Crystallography Open Database", "before_relaxation": {"space_group": "Imma", "cell": {"a": 4.308, "b": 6.891, "c": 7.303}, "sites": [["Y", "4e", 0, 0.25, 0.046], ["Cu", "8h", 0, 0.052, 0.662]]}}, "measured": ["Measured at an unlisted temperature: a = 4.308 Å, b = 6.891 Å and c = 7.303 Å (Kejriwal and Ryba, Acta Crystallographica 16, 853, 1963; COD 2310298). The relaxed volume is 3.5% smaller. In the measured cell, the relaxed fractional coordinates put every atom within 0.04 Å of its measured place."], "notes_on_the_results": {"notes": ["Relaxed YCu₂: space group Imma, 6 atoms in the primitive cell, 17.43 Å³ per atom, 6.86 g/cm³", "Neighbours: Y has 12 Cu at 2.93 to 3.10 Å and 4 Y (2 at 3.47 and 2 at 3.64 Å). Cu has 4 Cu (2 at 2.46, 1 at 2.50 and 1 at 2.65 Å) and 6 Y at 2.93 to 3.10 Å.", "Formation energy: −0.237 eV per atom, from hcp Y (space group P6_3/mmc, ferromagnetic in MS2, unlike the real metal) and fcc Cu (space group Fm-3m).", "Magnetism: no moments. No lower state came from starting with parallel spins.", "Band gap (MS2): none, so it is a metal. The density of states at the Fermi level, averaged over about 0.1 eV, is 0.62 per eV per atom."]}, "run_times": {"this_calculation": ["VASP, MS2 single point, 3 runs (6 atoms, light settings): from 2.1 min (256 k-points) to 5.6 min (256 k-points, spin-polarised) on 4 vCPUs, summing to 12 min.", "VASP, MS2 single point (6 atoms, 500 k-points): 1.9 min on 16 vCPUs (AMD EPYC).", "The learned potential PET-OMat, finite-difference Hessian to precondition DFT's relaxation, 2 runs (6 atoms): 7 to 8 s each on 4 vCPUs.", "VASP, MS2 relaxation, 2 runs (6 atoms): 5.9 min (500 k-points, 3 steps) and 6.4 min (180 k-points, 4 steps) on 16 vCPUs.", "VASP, MS2 single point with band energies (6 atoms, 500 k-points, bands at 228 k-points): 4.8 min on 16 vCPUs (Intel Xeon).", "Together these used 5.9 vCPU-hours."]}}